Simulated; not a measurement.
{"material": "amorphous In₅₈Zn₄₂ oxide", "family": "amorphous oxide semiconductors", "design": {"base": "In", "second": "Zn", "second_percent": 42, "third": null, "third_percent": 0, "fourth": null, "fourth_percent": 0}, "nominal_atomic_percent": {"In": 25.33, "O": 56.33, "Zn": 18.34}, "method": "One cell of this glass, which learned potentials quenched from the melt and DFT then relaxed. One cell's values scatter about the glass's. Springs kept the hot anions from pairing. So fast a quench leaves more disorder than a real glass has, and the composition may really crystallise or unmix. VASP then calculated the cells in r²SCAN+rVV10 at one k-point, without spin. A cell counts as relaxed if no force is over 0.15 eV/Å. A learned potential proposes how the ions follow a strain or a field, and directions in which it slides are pinned. That can leave one cell's modulus a fifth too high. The moduli are Voigt's averages, an upper bound. Neighbours are counted within 1.32 times the cation's usual distance to its three nearest anions, and their means are over the cations. The mean bond length averages each kind of bond's median. The formation energy is from the elements' crystals and molecules, whose runs had their own cutoff and k-meshes, with no correction. The electrons' responses are plain r²SCAN's. ε∞ is from our DFT code, by perturbation theory on a 3×3×3 mesh, with the cells as VASP had relaxed them. The ions' part of κ is VASP's, with Born charges from a finite field at one k-point. The spectrum is VASP's, of independent electrons on a 3×3×3 mesh, with the empty bands raised by HSE06's shift. Tauc's line is fitted where α is 30,000 to 200,000 per cm, and no gap is given where it ends well below the cells' lowest transitions. The index is at 633 nm, from our DFT code's ε∞, with that spectrum's dispersion.", "check_against_measurements": {"summary": "Against measurements on dense films and bulk glasses of oxides and oxynitrides, this method's mean error, and its root-mean-square error in a change, were: density 1% low and 5% (45 cases); Young's modulus 18% low and 21% (29 cases); index 1% high and 3% (34 cases); dielectric constant κ 3% low and 37% (76 cases); Tauc gap 13% low and 23% (31 cases, and 1 with no value). Over amorphous materials of all sorts, they were 1% high and 2% for 50 bond lengths, and 1% high and 13% for 53 coordination numbers. No formation energy or thermal conductivity was compared. Those cases had ε∞ from VASP's finite field at one k-point, so the index and κ with our DFT code's ε∞ haven't been compared with measurements.", "properties": {"density": {"bar": "met", "least_change_taken_as_resolved": "12%"}, "Young's modulus": {"bar": "missed, with an error in a change of 21% (23% among films), against a bar of 11% and 64% for predicting no change", "least_change_taken_as_resolved": "26%"}, "refractive index": {"bar": "missed, with an error in a change of 4.1% among films, against a bar of 3.5% and 19% for predicting no change", "least_change_taken_as_resolved": "7%"}, "dielectric constant κ": {"bar": "missed, with an error in a change of 37% (45% among films), against a bar of 15% and 90% for predicting no change", "least_change_taken_as_resolved": "57%"}, "mean bond length": {"bar": "missed, with an error in a change of 2.7% among films, against a bar of 2% and 22% for predicting no change", "least_change_taken_as_resolved": "4%"}, "mean coordination number": {"bar": "missed, with an error in a change of 13% (15% among films), against a bar of 10% and 69% for predicting no change", "least_change_taken_as_resolved": "17%"}}}, "atoms_in_the_cell": {"In": 26, "O": 57, "Zn": 18}, "density_g_per_cm3": 6.371, "youngs_modulus_gpa": 91.215, "mean_coordination": 5.045, "mean_bond_length_angstrom": 2.099, "formation_energy_ev_per_atom": -1.666, "static_dielectric_constant": 14.715, "refractive_index": 2.231, "bulk_modulus_gpa": 89.318, "shear_modulus_gpa": 34.297, "electronic_dielectric_constant": 4.539, "hse06_gap_between_levels_at_gamma_ev": 1.994, "failures": [], "structure_from_the_learned_potential": {"cubic_cell_side_angstrom": 11.009, "positions_angstrom": {"In": [[5.086, 6.814, 0.126], [0.008, 3.771, 1.905], [9.448, 9.179, 7.2], [5.84, 5.968, 4.052], [0.805, 3.499, 7.133], [6.449, 9.555, 5.988], [1.913, 4.709, 10.83], [7.654, 2.669, 1.723], [1.16, 7.277, 6.888], [1.88, 5.189, 4.289], [7.918, 5.806, 1.595], [0.884, 9.112, 4.148], [0.401, 7.206, 1.659], [3.728, 4.276, 8.24], [7.014, 6.59, 8.106], [10.402, 1.854, 4.23], [6.135, 9.386, 9.401], [3.28, 10.102, 8.154], [9.347, 4.942, 4.631], [6.992, 1.969, 4.797], [8.966, 3.653, 9.957], [6.08, 1.372, 7.989], [4.196, 0.157, 3.546], [10.394, 10.788, 1.778], [4.486, 3.52, 2.308], [2.663, 9.733, 0.425]], "O": [[2.75, 3.285, 1.121], [8.762, 3.062, 5.375], [7.092, 3.168, 8.713], [9.914, 3.428, 8.077], [3.29, 7.741, 0.397], [0.315, 1.673, 2.229], [6.114, 10.945, 4.34], [3.113, 8.45, 6.956], [6.376, 3.497, 3.385], [1.903, 3.524, 9.001], [4.449, 2.285, 9.157], [4.241, 4.981, 10.312], [7.915, 6.337, 3.727], [8.406, 9.201, 5.301], [6.731, 8.207, 0.045], [5.304, 5.354, 7.301], [0.868, 6.596, 10.672], [4.015, 4.889, 3.976], [10.546, 10.751, 3.937], [2.025, 7.152, 4.906], [9.758, 10.063, 10.917], [8.583, 5.745, 9.217], [1.744, 9.225, 9.425], [7.951, 5.569, 6.428], [0.051, 1.741, 6.2], [5.468, 7.735, 5.216], [2.209, 0.771, 7.758], [5.267, 10.424, 7.466], [7.479, 8.649, 7.815], [0.029, 5.4, 6.215], [1.395, 5.435, 2.164], [10.663, 7.425, 3.642], [10.376, 7.464, 8.073], [6.816, 0.312, 9.763], [0.24, 3.839, 4.067], [9.974, 10.961, 8.292], [5.794, 5.97, 1.918], [9.414, 7.048, 0.806], [7.384, 4.316, 0.257], [3.644, 2.113, 3.721], [2.479, 6.185, 8.222], [0.394, 9.282, 6.256], [5.286, 7.461, 9.006], [3.669, 0.218, 1.546], [2.615, 4.042, 6.254], [8.681, 9.449, 2.388], [7.661, 0.795, 6.594], [10.829, 4.147, 10.926], [1.557, 0.588, 10.766], [8.921, 1.912, 0.191], [5.658, 2.331, 0.913], [4.279, 10.29, 10.056], [9.06, 4.229, 2.512], [5.595, 2.688, 6.244], [2.873, 9.816, 4.282], [1.006, 9.266, 1.825], [8.448, 1.371, 3.24]], "Zn": [[2.491, 1.709, 9.453], [10.098, 6.736, 9.942], [0.287, 10.46, 9.694], [2.325, 7.404, 9.717], [9.194, 1.876, 7.088], [6.858, 4.044, 6.959], [4.005, 3.179, 5.264], [0.692, 0.08, 6.87], [5.765, 3.583, 10.29], [8.714, 0.455, 9.973], [9.614, 5.461, 7.536], [2.121, 1.51, 1.45], [8.32, 10.577, 3.893], [8.413, 8.77, 0.631], [3.637, 8.255, 5.051], [8.862, 8.028, 3.763], [4.192, 6.965, 7.456], [5.009, 0.833, 10.957]]}}, "structure_relaxed_by_dft": {"cubic_cell_side_angstrom": 10.976, "positions_angstrom": {"In": [[5.056, 6.769, 0.125], [0.02, 3.761, 1.896], [9.413, 9.169, 7.185], [5.817, 5.931, 4.065], [0.807, 3.481, 7.112], [6.431, 9.523, 5.978], [1.911, 4.701, 10.771], [7.632, 2.669, 1.723], [1.158, 7.262, 6.879], [1.866, 5.186, 4.288], [7.872, 5.793, 1.586], [0.872, 9.071, 4.129], [0.399, 7.176, 1.649], [3.731, 4.248, 8.194], [6.99, 6.568, 8.07], [10.363, 1.851, 4.216], [6.109, 9.347, 9.392], [3.27, 10.077, 8.131], [9.324, 4.944, 4.62], [6.965, 1.964, 4.786], [8.946, 3.636, 9.922], [6.058, 1.363, 7.966], [4.188, 0.166, 3.536], [10.356, 10.768, 1.765], [4.481, 3.571, 2.28], [2.643, 9.705, 0.429]], "O": [[2.741, 3.288, 1.103], [8.714, 3.067, 5.379], [7.093, 3.143, 8.678], [9.895, 3.417, 8.052], [3.273, 7.718, 0.411], [0.323, 1.668, 2.226], [6.101, 10.909, 4.322], [3.098, 8.432, 6.931], [6.359, 3.512, 3.403], [1.9, 3.507, 8.969], [4.44, 2.274, 9.13], [4.229, 4.955, 10.267], [7.864, 6.322, 3.702], [8.376, 9.159, 5.29], [6.687, 8.166, 0.085], [5.305, 5.332, 7.252], [0.869, 6.578, 10.631], [3.99, 4.885, 3.984], [10.513, 10.715, 3.93], [2.016, 7.155, 4.884], [9.729, 10.021, 10.874], [8.542, 5.723, 9.194], [1.733, 9.2, 9.384], [7.952, 5.58, 6.393], [0.055, 1.734, 6.171], [5.457, 7.707, 5.214], [2.22, 0.791, 7.716], [5.249, 10.394, 7.442], [7.46, 8.628, 7.818], [0.046, 5.395, 6.193], [1.402, 5.421, 2.168], [10.619, 7.363, 3.639], [10.336, 7.449, 8.053], [6.782, 0.309, 9.752], [0.239, 3.827, 4.064], [9.924, 10.961, 8.265], [5.721, 5.882, 1.913], [9.381, 7.017, 0.807], [7.363, 4.294, 0.251], [3.632, 2.122, 3.673], [2.48, 6.153, 8.19], [0.381, 9.252, 6.239], [5.262, 7.432, 8.981], [3.675, 0.204, 1.539], [2.611, 4.026, 6.235], [8.655, 9.428, 2.376], [7.637, 0.763, 6.571], [10.797, 4.13, 10.881], [1.542, 0.582, 10.752], [8.915, 1.896, 0.211], [5.644, 2.325, 0.934], [4.258, 10.253, 10.029], [9.038, 4.225, 2.503], [5.573, 2.67, 6.237], [2.851, 9.807, 4.268], [0.99, 9.234, 1.822], [8.423, 1.377, 3.23]], "Zn": [[2.476, 1.701, 9.444], [10.063, 6.724, 9.911], [0.28, 10.44, 9.653], [2.334, 7.384, 9.675], [9.174, 1.849, 7.081], [6.89, 4.021, 6.914], [3.993, 3.166, 5.234], [0.717, 0.08, 6.815], [5.752, 3.558, 10.251], [8.684, 0.459, 9.938], [9.6, 5.459, 7.525], [2.144, 1.512, 1.481], [8.278, 10.548, 3.884], [8.386, 8.742, 0.622], [3.633, 8.241, 5.02], [8.826, 8.001, 3.749], [4.186, 6.946, 7.411], [5.007, 0.823, 10.941]]}}, "run_times": ["melt and quench on the learned potential PET-MAD-S 1.6 (101 atoms): 3,368 s on 16 vCPUs (AMD EPYC).", "r²SCAN response to a field in our DFT code, 4 runs (101 to 103 atoms): 28 to 36 s each on one H100."]}